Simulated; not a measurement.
{"formula": "LaTeO4F", "space_group": "C2/m", "property": "band gap under pressure", "method": {"name": "r²SCAN, from cells of slightly less and more volume with the shape and atoms relaxed, at 0 K", "program": "dft", "known_error": "In our tests of r²SCAN on nine mostly stiff crystals without moments, the gap's dE/d ln V was on average 1.0 eV from the measured one and its dE/dP 7 meV per GPa, though a soft crystal's error per GPa can be many times that."}, "notes": ["The slopes leave out spin–orbit coupling, which can change them.", "The remaining notes are on the crystal's structure and ground state.", "The gap in r²SCAN is typically 20 to 30% too narrow, by our tests."], "caution": "Some of these results are doubtful; see the notes after them.", "structure": {"cell": {"a": 9.776, "b": 7.667, "c": 7.226, "beta": 105.98}, "sites": [["La", "4i", 0.2051, 0, 0.1199], ["Te", "4i", 0.3488, 0, 0.7151], ["O", "4i", 0.2364, 0, 0.4717], ["O", "4i", 0.4635, 0, 0.2659], ["O", "8j", 0.1945, 0.3205, 0.1439], ["F", "4i", 0.0234, 0, 0.8318]], "relaxed_in": "r²SCAN", "starting_structure": "a calculated one from the Alexandria database"}, "values": {"gap_slope_with_pressure_meV_per_GPa": 55.1, "gap_slope_with_log_volume_eV": -2.35, "least_direct_gap_slope_with_log_volume_eV": -2.35, "hydrostatic_bulk_modulus_GPa": 42.7}, "ground_state": {"method": "r²SCAN", "program": "dft", "energy_above_hull_meV_per_atom": 114, "band_gap_eV": 3.77, "band_gap_with_spin_orbit_eV": 3.77, "magnetic_order": "none"}, "notes_on_the_results": {"notes": ["With 2% less and more volume (steps of 0.02 in ln V), and the shape and atoms relaxed, the pressure changes by +0.89 and −0.82 GPa, which is a bulk modulus of 42.7 GPa. Each 1% of volume changes a by 0.58%, b by 0.23% and c by 0.35%, and the angles too.", "The r²SCAN gap changes by +48 meV when squeezed and by −46 meV when stretched, so dE/d ln V is −2.35 eV and dE/dP is 55.1 meV per GPa.", "The gap stays direct, so the least direct gap has nearly the same slope.", "Its elastic constants didn't settle whether the structure is mechanically stable, and these results are for it with its symmetry kept."]}, "run_times": {"this_property": ["r²SCAN relaxation in a fixed cell, 7 runs (14 atoms, 144 k-points): from 13 s (4 steps) to 23 s (7 steps) on 16 vCPUs (AMD EPYC), summing to 2.1 min.", "r²SCAN single point with band energies, 3 runs (14 atoms, 45 k-points, bands at 58 k-points): 8 s each on 16 vCPUs (AMD EPYC), summing to 24 s.", "Together these used 41 vCPU-minutes."]}}